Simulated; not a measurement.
{"formula": "Ca3Cu2Zn4", "space_group": "C2/m", "property": "electric field gradients and quadrupole couplings", "method": {"name": "r²SCAN", "program": "dft", "known_error": "In our tests on 74 crystals, 83 quadrupole couplings of various elements lay typically 10% from the measured ones, and within 25% four times in five, though small ones can be far off."}, "notes": ["The gradients are for atoms at rest. Vzz is the tensor's principal value of largest size. A coupling is the size of eQVzz/h, for the isotope's tabulated quadrupole moment Q (Stone, IAEA, INDC(NDS)-0833, 2021). A site's number counts its element's sites in the structure's order."], "caution": "Some of these results are doubtful; see the notes after them.", "values": {"sites": {"Ca1": {"Vzz_1e21_V_per_m2": 1.32, "asymmetry": 0.83, "isotope": "43Ca", "quadrupole_coupling_size_MHz": 1.31, "highest_NQR_line_MHz": 0.259}, "Ca2": {"Vzz_1e21_V_per_m2": 0.54, "asymmetry": 0.39, "isotope": "43Ca", "quadrupole_coupling_size_MHz": 0.537, "highest_NQR_line_MHz": 0.113}, "Cu": {"Vzz_1e21_V_per_m2": 2.21, "asymmetry": 0.23, "Vzz_axis": "at 82° to its shortest bond (to Zn)", "isotope": "63Cu", "quadrupole_coupling_size_MHz": 11.7, "highest_NQR_line_MHz": 5.93}, "Zn1": {"Vzz_1e21_V_per_m2": -3.84, "asymmetry": 0.3, "isotope": "67Zn", "quadrupole_coupling_size_MHz": 11.3, "highest_NQR_line_MHz": 3.34}, "Zn2": {"Vzz_1e21_V_per_m2": 6.73, "asymmetry": 0.2, "isotope": "67Zn", "quadrupole_coupling_size_MHz": 19.8, "highest_NQR_line_MHz": 5.9}}}, "structure": {"cell": {"a": 10.277, "b": 4.48, "c": 8.388, "beta": 106.74}, "sites": [["Ca", "2a", 0, 0, 0], ["Ca", "4i", 0.3669, 0, 0.3087], ["Cu", "4i", 0.3322, 0, 0.666], ["Zn", "4i", 0.1042, 0, 0.4258], ["Zn", "4i", 0.2762, 0, 0.9304]], "relaxed_in": "r²SCAN", "starting_structure": "a calculated one from the Alexandria database"}, "ground_state": {"method": "r²SCAN", "program": "dft", "energy_above_hull_meV_per_atom": 46, "magnetic_order": "none"}, "notes_on_the_results": {"notes": ["By Löwdin's projections, Cu's d orbitals hold 9.80 electrons, and dxy + dx²−y² − (dxz + dyz)/2 − dz² is −0.01, with z along the axis of Vzz. These counts move charge from anions to cations, so they compare only between sites with like neighbours, and to about 0.03 electron. A positive imbalance makes Vzz more positive, but uneven p orbitals, which aren't counted, often outweigh it.", "At Ca1, Ca2, Zn1 and Zn2, a coarser mesh of k-points may change the gradient by up to a quarter, or by 0.04 × 10²¹ V/m² where it is small.", "Where the asymmetry is near 1, Vzz's sign and axis say little."]}, "run_times": {"this_property": ["r²SCAN single point with electric field gradients, 2 runs (9 atoms): 27 s (1,152 k-points) and 40 s (2,304 k-points) on 16 vCPUs (AMD EPYC).", "r²SCAN single point (9 atoms, 480 k-points): 16 s on 16 vCPUs (AMD EPYC).", "Together these used 22 vCPU-minutes."]}}